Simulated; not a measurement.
{"formula": "Y6Te2Se", "space_group": "C2/m", "property": "band gap", "method": {"name": "HSE06, without phonons or spin–orbit coupling", "program": "dft", "known_error": "In our tests HSE06 closed several narrow gaps, of up to 0.3 eV, and an optical one of 0.75 eV. A zero can also be false where the real crystal has a lower symmetry."}, "notes": ["The calculation keeps the crystal's symmetry, so it could miss a gap that needs orbitals or charges to order, or atoms to pair."], "values": {"band_gap_eV": 0.0, "band_gap_with_spin_orbit_eV": null}, "structure": {"cell": {"a": 12.464, "b": 4.063, "c": 9.943, "beta": 92.91}, "sites": [["Y", "4i", 0.0551, 0, 0.2777], ["Y", "4i", 0.3574, 0, 0.0609], ["Y", "4i", 0.3606, 0, 0.4528], ["Te", "4i", 0.2534, 0, 0.7511], ["Se", "2a", 0, 0, 0]], "relaxed_in": "r²SCAN+rVV10", "starting_structure": "a calculated one from the Alexandria database"}, "ground_state": {"method": "r²SCAN+rVV10", "program": "dft", "energy_above_hull_meV_per_atom": 34, "band_gap_eV": 0.0, "band_gap_with_spin_orbit_eV": 0.0, "magnetic_order": "none"}, "notes_on_the_results": {"notes": ["HSE06 with spin–orbit coupling wasn't run, since so plain a metal would have no gap with it either."]}, "run_times": {"this_property": ["HSE06 single point with band energies (9 atoms, 60 k-points, bands at 9 k-points): 28 s on 16 vCPUs (AMD EPYC)."]}}